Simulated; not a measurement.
{"formula": "Ni6RhIr", "space_group": "P-6m2", "property": "Mössbauer parameters", "of": {"nucleus": "193Ir"}, "method": {"name": "r²SCAN", "program": "dft", "known_error": "These runs use the DFT code's usual PAW data, as the ground state did."}, "notes": ["The hyperfine field rests on the calculated magnetic order, leaves out its orbital and dipolar parts, which can be as large, and isn't given as a value. It has hardly been tested at this nucleus, and may be several times off.", "Spin–orbit coupling is left out, which can move the gradients at and beside Ir. In our tests it moved some heavy elements' by next to nothing, and Bi's in Bi₂Se₃ by over half.", "The gradients are those of the magnetic state, whose order, uneven filling of the orbitals or slight distortion can give a site a gradient or an asymmetry that the structure's symmetry forbids.", "The remaining notes are on the crystal's structure and ground state.", "The magnetic orders were compared without spin–orbit coupling, which is strong on Rh and Ir, and can change which is lowest.", "r²SCAN can give a metal moments that are too large, or that the real one lacks, and can choose the wrong order."], "structure": {"cell": {"a": 5.084, "c": 4.133}, "sites": [["Ni", "3j", 0.5022, 0.4978, 0], ["Ni", "3k", 0.8303, 0.1697, 0.5], ["Rh", "1a", 0, 0, 0], ["Ir", "1d", "1/3", "2/3", 0.5]], "relaxed_in": "r²SCAN", "starting_structure": "a calculated one from the Alexandria database"}, "values": {"sites": {"Ir": {"isomer_shift_mm_per_s": 0.75, "quadrupole_splitting_mm_per_s": 0.19, "Vzz_1e21_V_per_m2": 1.23, "asymmetry": 0, "Vzz_axis": "along c", "contact_hyperfine_field_T": null}}}, "ground_state": {"method": "r²SCAN", "program": "dft", "energy_above_hull_meV_per_atom": 35, "magnetic_order": "ferromagnetic"}, "notes_on_the_results": {"notes": ["The parameters are for atoms at rest. Velocities are for the γ ray of 73 keV. The splitting has the sign of eQVzz, for the ground level's tabulated quadrupole moment Q of +751 mb (Stone, IAEA, INDC(NDS)-0833, 2021).", "At Ir the calculation gives a contact hyperfine field of −47.9 T, counted as positive along the crystal's net spin moment.", "By Löwdin's projections in the DFT code, Ir's d orbitals hold 8.11 electrons, and dxy + dx²−y² − (dxz + dyz)/2 − dz² is 0.00, with z along the axis of Vzz. These counts move charge from anions to cations, so they compare only between sites with like neighbours, and to about 0.03 electron. A positive imbalance makes Vzz more positive, but uneven p orbitals, which aren't counted, often outweigh it.", "The isomer shift is against Ir metal, from the density at the nucleus by a straight line that is fitted to the measured shifts of 7 sites. So few sites make the known error itself unsure, and five of them are complex ions, which we calculated in salts of our own choice."]}, "run_times": {"this_property": ["r²SCAN single point with electric field gradients (8 atoms, 5,120 k-points, spin-polarised): 2.3 min on 16 vCPUs (Intel Xeon).", "r²SCAN single point with electric field gradients on a coarser k-mesh as a check (8 atoms, 2,704 k-points, spin-polarised): 6.8 min on 4 vCPUs (Intel Xeon).", "r²SCAN single point (8 atoms, 1,200 k-points, spin-polarised): 3.7 min on 4 vCPUs (Intel Xeon).", "Together these used 79 vCPU-minutes."]}}